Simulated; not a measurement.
{"formula": "Fe3Zn", "space_group": "Cmmm", "property": "Bader charges", "method": {"name": "r²SCAN, with Bader's analysis of the density", "program": "our DFT code", "known_error": "In our tests on over 100 crystals, our DFT code's and VASP's mean charges of an element differed by 0.01 e in the median, and by about 0.3 e at most, in perchlorates, where our DFT code's match a calculation with all the electrons."}, "notes": ["A Bader charge is not an oxidation state: in a salt it's usually smaller, and in an alloy it also counts how the atoms share the space.", "Our own script averages the atoms' charges, and gives any maximum of the density on a bond between two like atoms of a non-metal or metalloid to those atoms.", "Electrons between the atoms, as in an electride, count as an atom's unless the density has a maximum there.", "The remaining notes are on the crystal's structure and ground state.", "r²SCAN puts the magnetic metals Cr, Fe and Co too low in energy beside many of their compounds, so one that has been made can seem unstable, most of all where that element is among its competing phases.", "r²SCAN can give a metal moments that are too large, or that the real one lacks, and can choose the wrong order."], "caution": "The crystal's structure or ground state is in some doubt; see the notes after the results.", "values": {"mean_charges_e": {"Fe": 0.03, "Zn": -0.1}, "mean_basin_volumes_Å3": {"Fe": 12.0, "Zn": 12.7}}, "structure": {"cell": {"a": 2.942, "b": 4.034, "c": 8.215}, "sites": [["Fe", "2a", 0, 0, 0], ["Fe", "4l", 0, 0.5, 0.2437], ["Zn", "2d", 0, 0, 0.5]], "relaxed_in": "r²SCAN", "starting_structure": "a calculated one from the Materials Project"}, "ground_state": {"method": "r²SCAN", "program": "our DFT code", "energy_above_hull_meV_per_atom": 10, "magnetic_order": "antiferromagnetic", "kind_of_order_is_decided_in_this_method": false}, "notes_on_the_results": {"notes": ["The remaining notes are on the crystal's structure and ground state.", "The magnetic order is undecided, since the lowest states are too close to rank with confidence."]}, "run_times": {"this_property": ["Our DFT code, r²SCAN single point with Bader charges (8 atoms, 2,116 k-points, spin-polarised): 46 s on 16 vCPUs (AMD EPYC)."]}}